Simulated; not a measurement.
{"material": "amorphous Hf₀.₆Nb₀.₄O₂.₂ on SiGe₃", "family": "amorphous insulators on silicon, germanium and other cubic channels", "design": {"channel": "SiGe3", "host": "Hf", "guest": "Nb", "share": 0.4, "nitrogen": 0}, "what": "one cell of amorphous Hf₀.₆Nb₀.₄O₂.₂", "formula": "Hf18Nb12O66", "method": "Quenched from the melt with the learned potential PET-MAD, which also gave the vibrations, and relaxed with its cell in r²SCAN (our DFT code). The gap with vibrations is from one snapshot, so its difference from the gap at rest is noisy. A gap is at Γ. It passes over one filled level for every 20 anions, and up to as many empty ones that are spread over fewer than ten atoms. The optical permittivity is from r²SCAN in VASP.", "check_against_measurements": {"summary": "This method failed its check, against internal photoemission from one group on 12 channels and photoemission from seven groups on silicon. Between channels, a change in the insulator's conduction edge over the channel's valence edge was 0.68 eV off (root mean square), where 0.5 was allowed and predicting no change gives 0.70. A change of insulator was 0.69 eV off for electrons, against 0.64, and 0.87 for holes, against 0.92. Without silica, both were about twice as far off as predicting no change. Against internal photoemission, the conduction edges of insulators other than silica lay 0.5 eV too low on silicon, on average, and 0.5 eV too high on germanium. Barriers for holes were 0.7 eV too high on average, and Al₂O₃'s and HfO₂'s on silicon 0.9 to 2.3 eV too high. Nine of the alloy channels weren't compared, SiGe among them. The channel's gap, which the barrier for electrons subtracts, is unchecked, as are the density, the permittivity and the bonds.", "properties": {}}, "caveats": ["By our own rule, a cell is partly crystallised if its cations' strongest Bragg peak is over half a perfect crystal's. Glassy ones have 0.15 to 0.4 of it, and some lie between.", "The hybrid's gaps of these glasses can miss those of real films by about 2 eV either way. Silica's is 9.9 eV against a measured 8.9 (Afanas'ev and Stesmans, 2000)."], "quench_ps": 13.8, "partly_crystallised": false, "density_g_cm3": 6.056, "optical_permittivity_zz": 3.746, "gap_ev": {"r2scan": 3.816, "hse06": 4.91, "dielectric_dependent_pbe0": 5.841, "dielectric_dependent_pbe0_with_vibrations": 5.75}, "cations": {"Hf": {"anions_around": 6.167, "median_bond_angstrom": 2.088}, "Nb": {"anions_around": 5.333, "median_bond_angstrom": 1.933}}, "largest_force_left_ev_angstrom": 0.021, "structure_from_learned_potential": {"lattice_angstrom": [[11.368, 0.0, 0.0], [0.0, 11.368, 0.0], [0.0, 0.0, 11.368]], "sites_fractional": [["O", 0.3265, 0.559, 0.3168], ["Hf", 0.3792, 0.0746, 0.9051], ["O", 0.7935, 0.5868, 0.3333], ["O", 0.4649, 0.7196, 0.2085], ["Hf", 0.3051, 0.7412, 0.3083], ["O", 0.2779, 0.6383, 0.0986], ["O", 0.6417, 0.4562, 0.6737], ["Nb", 0.4009, 0.272, 0.3511], ["O", 0.8816, 0.8435, 0.8049], ["O", 0.1635, 0.3929, 0.0698], ["O", 0.3679, 0.9123, 0.972], ["O", 0.1531, 0.8066, 0.2484], ["O", 0.4298, 0.5844, 0.6361], ["O", 0.0046, 0.1794, 0.664], ["Hf", 0.9595, 0.7012, 0.8893], ["Hf", 0.741, 0.9203, 0.1655], ["O", 0.194, 0.9608, 0.7028], ["O", 0.0148, 0.2584, 0.4501], ["Nb", 0.5224, 0.977, 0.3124], ["O", 0.7067, 0.7471, 0.6101], ["O", 0.0165, 0.2405, 0.0216], ["O", 0.0575, 0.5601, 0.9615], ["Nb", 0.235, 0.5248, 0.9931], ["Hf", 0.2728, 0.103, 0.6308], ["Hf", 0.7132, 0.7981, 0.7839], ["O", 0.5079, 0.6379, 0.9845], ["O", 0.6497, 0.4846, 0.8966], ["O", 0.1049, 0.047, 0.1522], ["O", 0.0094, 0.807, 0.0287], ["O", 0.4582, 0.3736, 0.2448], ["O", 0.5487, 0.122, 0.9282], ["O", 0.9878, 0.4342, 0.2163], ["Nb", 0.0037, 0.102, 0.5187], ["Hf", 0.9732, 0.2099, 0.8461], ["O", 0.3001, 0.1631, 0.036], ["Nb", 0.6907, 0.588, 0.0267], ["O", 0.2098, 0.268, 0.6005], ["O", 0.6783, 0.9704, 0.7336], ["Nb", 0.0446, 0.9195, 0.7484], ["O", 0.0263, 0.0416, 0.86], ["O", 0.4943, 0.8615, 0.5772], ["O", 0.9824, 0.4882, 0.4734], ["O", 0.2505, 0.2532, 0.2865], ["O", 0.8716, 0.3667, 0.6512], ["Nb", 0.7194, 0.1726, 0.3774], ["O", 0.8721, 0.3711, 0.8943], ["O", 0.2739, 0.1866, 0.799], ["O", 0.294, 0.5284, 0.8349], ["Nb", 0.7924, 0.4487, 0.7636], ["Hf", 0.2549, 0.3579, 0.7454], ["Nb", 0.0484, 0.894, 0.1602], ["O", 0.5645, 0.6881, 0.7664], ["O", 0.7015, 0.0844, 0.2427], ["O", 0.9035, 0.9042, 0.2338], ["O", 0.5436, 0.6427, 0.4343], ["Hf", 0.646, 0.6795, 0.2955], ["Nb", 0.6908, 0.0542, 0.8859], ["O", 0.1569, 0.0607, 0.4899], ["Hf", 0.1727, 0.2123, 0.1284], ["O", 0.3812, 0.4465, 0.0241], ["Hf", 0.5473, 0.0386, 0.6184], ["Hf", 0.4313, 0.5358, 0.1679], ["O", 0.8013, 0.3161, 0.3361], ["O", 0.4153, 0.0284, 0.7332], ["Nb", 0.549, 0.713, 0.5877], ["Hf", 0.0446, 0.3612, 0.5886], ["O", 0.6591, 0.8542, 0.324], ["Hf", 0.3147, 0.5467, 0.5067], ["Hf", 0.488, 0.5342, 0.8139], ["Hf", 0.4949, 0.8145, 0.0326], ["O", 0.8441, 0.0973, 0.4492], ["O", 0.7723, 0.6955, 0.9268], ["O", 0.1889, 0.4805, 0.6072], ["O", 0.4179, 0.1518, 0.538], ["Hf", 0.9776, 0.4184, 0.0381], ["O", 0.6904, 0.7477, 0.1257], ["O", 0.6171, 0.1911, 0.6703], ["Nb", 0.8918, 0.4548, 0.3452], ["O", 0.6111, 0.5414, 0.1772], ["O", 0.2775, 0.7131, 0.4734], ["O", 0.083, 0.3504, 0.7892], ["O", 0.4365, 0.3705, 0.7451], ["Hf", 0.541, 0.3264, 0.6013], ["O", 0.9706, 0.9521, 0.6045], ["O", 0.7772, 0.0052, 0.0175], ["O", 0.6139, 0.8753, 0.919], ["O", 0.3892, 0.8972, 0.3457], ["O", 0.4603, 0.1278, 0.2872], ["O", 0.6092, 0.0408, 0.4485], ["O", 0.5956, 0.2747, 0.4346], ["O", 0.8267, 0.5151, 0.0709], ["O", 0.5508, 0.944, 0.1467], ["O", 0.4007, 0.3836, 0.4856], ["O", 0.8023, 0.161, 0.8382], ["O", 0.8731, 0.5859, 0.7642], ["O", 0.0881, 0.763, 0.7941]]}, "structure_after_r2scan": {"lattice_angstrom": [[11.474, 0.052, -0.324], [0.052, 11.326, 0.25], [-0.324, 0.25, 11.374]], "sites_fractional": [["O", 0.3274, 0.5619, 0.3152], ["Hf", 0.3826, 0.0666, 0.8919], ["O", 0.7968, 0.5715, 0.3344], ["O", 0.4673, 0.7161, 0.2037], ["Hf", 0.3167, 0.7451, 0.3047], ["O", 0.2792, 0.6337, 0.0863], ["O", 0.6611, 0.4535, 0.6649], ["Nb", 0.4087, 0.2571, 0.3608], ["O", 0.8769, 0.8488, 0.8074], ["O", 0.1679, 0.387, 0.0812], ["O", 0.3665, 0.9042, 0.9637], ["O", 0.1548, 0.796, 0.2543], ["O", 0.4409, 0.5735, 0.6318], ["O", 0.0085, 0.1857, 0.6676], ["Hf", 0.9598, 0.7051, 0.8972], ["Hf", 0.7421, 0.9237, 0.1547], ["O", 0.176, 0.9745, 0.7043], ["O", 0.9768, 0.2851, 0.4558], ["Nb", 0.5368, 0.9725, 0.3034], ["O", 0.7042, 0.7475, 0.6159], ["O", 0.0233, 0.2394, 0.0211], ["O", 0.0561, 0.5563, 0.9693], ["Nb", 0.2347, 0.5174, 0.9901], ["Hf", 0.2597, 0.1046, 0.6187], ["Hf", 0.7086, 0.8011, 0.7881], ["O", 0.5073, 0.6333, 0.9819], ["O", 0.6551, 0.4882, 0.8955], ["O", 0.1111, 0.0376, 0.149], ["O", 0.0035, 0.8054, 0.0365], ["O", 0.4575, 0.3792, 0.268], ["O", 0.5458, 0.1228, 0.9201], ["O", 0.9924, 0.4256, 0.2331], ["Nb", 0.9809, 0.1123, 0.5252], ["Hf", 0.9696, 0.2259, 0.8425], ["O", 0.2982, 0.1504, 0.0171], ["Nb", 0.6946, 0.5853, 0.0327], ["O", 0.2022, 0.2748, 0.5929], ["O", 0.6739, 0.9741, 0.7268], ["Nb", 0.0331, 0.932, 0.7587], ["O", 0.0166, 0.0513, 0.8658], ["O", 0.4913, 0.8578, 0.5696], ["O", 0.9797, 0.5031, 0.4831], ["O", 0.2678, 0.2266, 0.279], ["O", 0.8893, 0.3684, 0.6824], ["Nb", 0.6989, 0.179, 0.3643], ["O", 0.878, 0.3775, 0.9089], ["O", 0.2868, 0.1863, 0.7819], ["O", 0.2981, 0.5262, 0.8358], ["Nb", 0.797, 0.4579, 0.7738], ["Hf", 0.2658, 0.3599, 0.7403], ["Nb", 0.0468, 0.8896, 0.1661], ["O", 0.5632, 0.6887, 0.7639], ["O", 0.709, 0.0731, 0.2398], ["O", 0.9042, 0.9029, 0.2325], ["O", 0.5547, 0.6384, 0.4325], ["Hf", 0.6537, 0.6714, 0.2957], ["Nb", 0.6857, 0.0684, 0.8673], ["O", 0.127, 0.0751, 0.4823], ["Hf", 0.1844, 0.1984, 0.1174], ["O", 0.3782, 0.4363, 0.0364], ["Hf", 0.5332, 0.0335, 0.6072], ["Hf", 0.4325, 0.5322, 0.1718], ["O", 0.7775, 0.3178, 0.321], ["O", 0.4048, 0.0171, 0.7197], ["Nb", 0.5508, 0.7095, 0.583], ["Hf", 0.0447, 0.3739, 0.5956], ["O", 0.6634, 0.8483, 0.3194], ["Hf", 0.3201, 0.5426, 0.5011], ["Hf", 0.4857, 0.5406, 0.8212], ["Hf", 0.4981, 0.8108, 0.0288], ["O", 0.8242, 0.1135, 0.4515], ["O", 0.7753, 0.6953, 0.9329], ["O", 0.1969, 0.4866, 0.605], ["O", 0.3969, 0.1314, 0.5106], ["Hf", 0.9849, 0.414, 0.055], ["O", 0.6906, 0.7446, 0.1251], ["O", 0.5892, 0.1828, 0.6852], ["Nb", 0.8972, 0.4372, 0.3566], ["O", 0.6122, 0.537, 0.178], ["O", 0.3064, 0.7162, 0.4713], ["O", 0.1016, 0.3526, 0.7947], ["O", 0.4475, 0.375, 0.7561], ["Hf", 0.5451, 0.3354, 0.6128], ["O", 0.9513, 0.966, 0.6101], ["O", 0.7714, 0.0096, 0.0039], ["O", 0.6082, 0.8739, 0.9124], ["O", 0.3958, 0.9068, 0.3249], ["O", 0.5034, 0.143, 0.2833], ["O", 0.6112, 0.0283, 0.4495], ["O", 0.5922, 0.2673, 0.4551], ["O", 0.8293, 0.5096, 0.0804], ["O", 0.5536, 0.9441, 0.136], ["O", 0.4002, 0.3753, 0.4953], ["O", 0.7962, 0.179, 0.8302], ["O", 0.8722, 0.5967, 0.768], ["O", 0.0856, 0.7765, 0.8115]]}, "run_times": ["r²SCAN and HSE06 on the channel's crystal in our DFT code (8 atoms): 227 s on 16 vCPUs (AMD EPYC).", "melt, quench and vibrations of the glass with PET-MAD, 6 runs (96 atoms): 1,964 to 2,461 s each on 4 vCPUs (AMD EPYC).", "r²SCAN relaxation of the glass in our DFT code, 6 runs (96 atoms): 124 to 821 s each on 16 vCPUs (AMD EPYC).", "levels of the glass in our DFT code, once with HSE06 and twice with dielectric-dependent PBE0, 6 runs (96 atoms): 454 to 756 s each on 16 vCPUs (AMD EPYC, Intel Xeon).", "melt and quench of the insulator on the channel with PET-MAD, 10 runs (216 atoms): 1,114 to 1,412 s each on 16 vCPUs (AMD EPYC).", "r²SCAN relaxation of the stack in our DFT code, 10 runs (216 atoms): 258 to 770 s each on 16 vCPUs (AMD EPYC, Intel Xeon)."]}